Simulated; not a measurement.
{"formula": "Ag6W3O8(TeO3)4", "space_group": "C2/c", "property": "point defect", "of": {"defect": "Te vacancy", "site": ["Te", "8f", 0.2293, 0.3687, 0.6455]}, "method": {"name": "HSE06 supercell at one k-point, with the atoms held where r²SCAN left them after a search in PBEsol, and corrected for its size", "program": "VASP 6.6.1, with our DFT code for the band gap and the permittivities, and pydefect 0.10.1 for the correction", "known_error": "This sort of defect wasn't checked systematically, but donors' levels deeper than 0.1 eV were 0.3 eV from measured ones on average, and anion vacancies' 0.5 eV; it binds localised holes less deeply than our study in r²SCAN, by up to 2 eV in the widest gaps."}, "notes": ["Only the nearest neighbours are listed, so longer bonds may be left out.", "The remaining notes are on the crystal's structure and ground state.", "r²SCAN puts Cu's and Ag's filled d levels too high, so such a compound's gap is typically 0.8 to 1.5 eV too narrow, and can close.", "With spin–orbit coupling a gap in r²SCAN is usually too narrow, so it needn't be nearer the real one than the gap without."], "caution": "Some of these results are doubtful; see the notes after them.", "values": {"host_band_gap_eV": 3.89, "stable_charges": null, "transition_levels": [{"charges": "+1/0", "above_valence_band_eV": 0.48, "below_conduction_band_eV": 3.41}, {"charges": "0/-1", "above_valence_band_eV": 0.82, "below_conduction_band_eV": 3.07}, {"charges": "-1/-4", "above_valence_band_eV": null, "below_conduction_band_eV": null}]}, "structure": {"cell": {"a": 29.822, "b": 6.733, "c": 9.532, "beta": 91.77}, "sites": [["Ag", "8f", 0.0289, 0.1014, 0.4054], ["Ag", "8f", 0.1062, 0.15, 0.7025], ["Ag", "8f", 0.1846, 0.1819, 0.9814], ["W", "4e", 0, 0.5645, 0.25], ["W", "8f", 0.1648, 0.3074, 0.344], ["Te", "8f", 0.08, 0.3584, 0.037], ["Te", "8f", 0.2293, 0.3687, 0.6455], ["O", "8f", 0.0296, 0.3053, 0.1482], ["O", "8f", 0.0329, 0.2726, 0.6518], ["O", "8f", 0.0463, 0.4968, 0.8893], ["O", "8f", 0.0828, 0.1156, 0.9465], ["O", "8f", 0.1248, 0.1861, 0.2304], ["O", "8f", 0.1473, 0.4392, 0.8369], ["O", "8f", 0.1499, 0.2374, 0.5163], ["O", "8f", 0.2075, 0.367, 0.1743], ["O", "8f", 0.2091, 0.0567, 0.336], ["O", "8f", 0.2278, 0.4119, 0.4474]], "relaxed_in": "r²SCAN", "starting_structure": "a measured one from the Crystallography Open Database"}, "ground_state": {"method": "r²SCAN", "program": "our DFT code", "energy_above_hull_meV_per_atom": 10, "magnetic_order": "none"}, "notes_on_the_results": {"notes": ["Charges from +2 to −4 were calculated, in a supercell of 132 atoms whose images lie 11.7 Å apart. There, at one mean-value k-point, away from Γ, VASP relaxed 45 defect structures with PBEsol, and then, with r²SCAN, the best at each charge that the defect held. A relaxation stops, often at its first step in the second functional, once it is predicted to gain under 4 meV more in the first or 8 meV in the second, and that gain is counted. One that runs out of steps may have up to 50 meV left. The size correction (after Kumagai and Oba) uses a static permittivity of 17 to 28 by axis. Of two sites it is on the one that is lowest at a charge of −4, by 2.22 eV in PBEsol. Its other charges were started only there, and on another site its levels may differ.", "VASP then ran HSE06 on six of the defect's structures and on the perfect cell, with the atoms held. Those are the states that were stable in r²SCAN or might become so, and the hybrid hasn't tested any other charge. The valence-band top is the perfect cell's highest level, moved by r²SCAN's step from its k-point to the true top, and the gap of 3.9 eV is HSE06's by our DFT code. These values leave out spin–orbit coupling, which narrows the ground state's gap by 0.11 eV.", "The study in r²SCAN has these doubts. The closed shell at a charge of −2 came out unstable beside a stable open one, from whose structure it wasn't started. So a lower form or spin of it may have been missed, and its energy and levels aren't settled. By this method a hole also traps itself in the perfect crystal, by 0.73 eV, so no more than the rest of its depth binds it to the defect. The hybrid ran only on its structures, so a level beside a charge of −2 isn't settled here either.", "As the Fermi level rises through the gap, the defect's charge seems to go from +1 to 0, then −1, then −4. (+1/0) lies 0.48 eV above the valence-band top and 3.41 eV below the conduction-band bottom. (0/−1) lies 0.82 eV above the valence-band top and 3.07 eV below the conduction-band bottom. (−1/−4) isn't settled, and came out 1.31 eV above the valence-band top and 2.58 eV below the conduction-band bottom. It takes more than one electron at once (negative U), and there the charge −2 lies 0.31 eV higher and −3 lies 0.04 eV higher.", "Counting from the valence-band top, the study from r²SCAN's energies, in the same gap, has (+1/0) at 0.61 eV; (0/−1) at 0.66 eV; (−1/−3) at 1.13 eV; (−3/−4) at 1.42 eV. That study's energy at a charge of −3 isn't plain r²SCAN's, whose self-interaction tends to spread a carrier. The trapped hole's energy is taken from its orbital, as calculated in the same structure without that carrier. Not all of that study's levels are settled.", "At a charge of −4, its 3 nearest O (at first 1.91 Å away) move by 0.2 to 0.6 Å outwards. At a charge of −1, with one unpaired electron and 90% of the atoms' spin on two O, one Ag atom nearby moves 2.8 Å towards the site, and then has 5 O at 2.27 to 2.59 Å, and two O have formed a bond of 1.36 Å. At a charge of 0, one O atom nearby moves 1.9 Å, into the empty site, and then has 2 O at 1.42 to 1.49 Å. At a charge of +1, with one unpaired electron and 84% of the atoms' spin on two O, one Ag atom nearby moves 2.0 Å away from the site, and then has 4 O at 2.19 to 2.41 Å, while 2 other Ag atoms move 1.3 to 1.9 Å, and 3 atoms have between them formed 2 O–O bonds of 1.31 to 1.44 Å.", "At a charge of −1, HSE06 leaves a force of 1.7 eV/Å, net of any in the perfect cell, on an atom, so that state might gain up to some tenths of an eV by relaxing. With self-interaction taken out, the study in r²SCAN traps a hole 1.42 eV from the valence-band top, at a charge of −3. Methods can differ by half an eV or more on such a carrier, even on one structure.", "At a charge of 0 at least one starting structure didn't settle, or rearranged the whole cell, and is left out. At a charge of −2 or above, the vacancy's holes can bond the anions around it in many ways. So further starting structures brought those anions together, or moved one towards the empty site. The most promising new structures, if any, were also relaxed in r²SCAN, and count where it finds them clearly lower. A still lower one isn't ruled out.", "In the study in r²SCAN, the last hole at a charge of +1 is bound hardly more deeply, if at all, than one that traps itself in the perfect crystal, which gains 0.73 eV with its self-interaction avoided. So it may belong or pass to the host, and that charge may not be stable. In such a compound of W, HSE06's gap may be too wide as well as too narrow, and the levels' depths err with it.", "The remaining notes are on the crystal's structure and ground state.", "The ground state's band edges weren't searched for again with spin–orbit coupling, so its gap with that may be too wide."]}, "run_times": {"this_property": ["Our DFT code, r²SCAN single point (66 atoms, 15 k-points): 19 s on 16 vCPUs (AMD EPYC).", "Our DFT code, HSE06 single point with band energies (66 atoms, 6 k-points, bands at 5 k-points): 8.6 min on 32 vCPUs (AMD EPYC).", "Our DFT code, r²SCAN single point with band energies (66 atoms, 25 k-points, bands at 4 k-points): 22 s on 16 vCPUs (AMD EPYC).", "Our DFT code, r²SCAN DFPT Γ-point phonons, permittivity and Born charges with their ground state (66 atoms, 25 k-points, further k-points of its own for the field's response): 34 min on 16 vCPUs (AMD EPYC).", "pydefect, finite-size charge corrections, 52 runs: 2 to 7 s each on 4 vCPUs, summing to 2.4 min.", "Its runs, timed or not, include those on the perfect crystal, and the semilocal search for the defect's structures."]}}